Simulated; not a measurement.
{"series": "Core levels of the products of the adsorption of fluorinating gases on bare Ge(100), with buckled dimers (p(2×2))", "what_changes": "the gas", "about": "These values are gathered from the members' own records, and the series may have further members that aren't given here. A pair of members is compared in the methods that have both. The methods disagree on it if two put it in opposite orders, each by more than any stated margin, and it's otherwise too close to tell if one is within that margin. Signs are counted likewise. A percentage is null where the mean size is within the margin. Agreement between methods doesn't show that they're right.", "quantities": [{"quantity": "F 1s binding energy from the clean face's vacuum level, in eV", "methods_and_checks": ["Plane-wave PAW DFT in VASP 6.6.1, as the difference of total energies with and without a core hole, corrected on a surface for the hole's periodic images. Each functional takes the same structure, which r²SCAN+rVV10 in our DFT code relaxed, mostly from a learned potential's proposal. Each element's binding energies are tied to one measured line, so the functionals' agreement on their size shows little, and it's their changes between members that test them. The runs have a frozen core, and on our test molecules r²SCAN's 2p shifts of Al, Si, P and S were on average 6 to 7% larger than all-electron PySCF's, by up to 0.6 eV, and some metals' were off by as large a share or more. A small shift whose initial- and final-state parts nearly cancel can be off by a larger one. A member with unlike atoms of an element gives the sort that its note names. Unless the quantity names an element, that atom can be of another element from one member to the next, as the one that binds comes first. Outside metals each face has its own zero, its vacuum level, so a change of binding energy between faces includes that of their potentials, and spectra wouldn't show it as it stands. Members can differ in their site and coverage, and their own records have the known errors."], "members": [{"member": "F2", "note": "1s of F, bonded to Ge of the surface", "r²SCAN": 688.73, "HSE06": 688.61, "PBEsol": 688.73}, {"member": "NF3", "note": "1s of F, bonded to Ge of the surface", "r²SCAN": 688.9, "HSE06": 688.79, "PBEsol": 688.88}, {"member": "SF4", "note": "1s of F, bonded to Ge of the surface; the mean of 1 at 688.50 and 1 at 688.86 in r²SCAN; its sort is unchecked against measurements", "r²SCAN": 688.68, "HSE06": 688.58, "PBEsol": 688.67}, {"member": "ClF3", "note": "1s of F, bonded to Ge of the surface", "r²SCAN": 688.79, "HSE06": 688.68, "PBEsol": 688.78}, {"member": "XeF2", "note": "1s of F, bonded to Ge of the surface; the mean of 1 at 688.48 and 1 at 688.93 in r²SCAN; its own record has a doubt; its sort is unchecked against measurements", "r²SCAN": 688.7, "HSE06": 688.59, "PBEsol": 688.69}], "agreement": {"margin": 0.1, "all methods": {"on_each_member's_sign": {"agree": 5, "disagree": 0}, "on_each_pair's_order": {"agree": 3, "disagree": 0, "too_close_to_tell": 7}}, "HSE06 against r²SCAN": {"on_each_member's_sign": {"agree": 5, "disagree": 0}, "on_each_pair's_order": {"agree": 4, "disagree": 0, "too_close_to_tell": 6}, "mean_difference": -0.11, "mean_absolute_difference_as_percent_of_the_mean_size": 0.0, "mean_absolute_difference_in_changes_between_members_as_percent_of_their_mean_size": 7.5}, "PBEsol against r²SCAN": {"on_each_member's_sign": {"agree": 5, "disagree": 0}, "on_each_pair's_order": {"agree": 4, "disagree": 0, "too_close_to_tell": 6}, "mean_difference": -0.01, "mean_absolute_difference_as_percent_of_the_mean_size": 0.0, "mean_absolute_difference_in_changes_between_members_as_percent_of_their_mean_size": 7.5}}}, {"quantity": "shift of the named atom's line from the free molecule's, in eV", "methods_and_checks": ["Plane-wave PAW DFT in VASP 6.6.1, as the difference of total energies with and without a core hole, corrected on a surface for the hole's periodic images. Each functional takes the same structure, which r²SCAN+rVV10 in our DFT code relaxed, mostly from a learned potential's proposal. Each element's binding energies are tied to one measured line, so the functionals' agreement on their size shows little, and it's their changes between members that test them. The runs have a frozen core, and on our test molecules r²SCAN's 2p shifts of Al, Si, P and S were on average 6 to 7% larger than all-electron PySCF's, by up to 0.6 eV, and some metals' were off by as large a share or more. A small shift whose initial- and final-state parts nearly cancel can be off by a larger one. A member with unlike atoms of an element gives the sort that its note names. Unless the quantity names an element, that atom can be of another element from one member to the next, as the one that binds comes first. Outside metals each face has its own zero, its vacuum level, so a change of binding energy between faces includes that of their potentials, and spectra wouldn't show it as it stands. Members can differ in their site and coverage, and their own records have the known errors."], "members": [{"member": "F2", "note": "1s of F, bonded to Ge of the surface; counted from free F2's F bonded to F", "r²SCAN": -8.02, "HSE06": -8.12, "PBEsol": -8.11}, {"member": "NF3", "note": "1s of F, bonded to Ge of the surface; counted from free NF3's F bonded to N", "r²SCAN": -5.9, "HSE06": -6.06, "PBEsol": -5.9}, {"member": "SF4", "note": "2p3/2 of S in F2S, bonded to 2 F, and to Ge of the surface; counted from free SF4's S bonded to 4 F; its own record has a doubt; its sort is unchecked against measurements. Its energy was slow to settle, probably as electrons drifted into a level that the hole pulls down, so every functional's value may include some or all of that transfer.", "r²SCAN": -6.89, "HSE06": -6.88, "PBEsol": -6.74}, {"member": "ClF3", "note": "2p3/2 of Cl, bonded to Ge of the surface; counted from free ClF3's Cl bonded to 3 F", "r²SCAN": -9.73, "HSE06": -10.12, "PBEsol": -9.53}, {"member": "XeF2", "note": "1s of F, bonded to Ge of the surface; the mean of 1 at -2.87 and 1 at -2.42 in r²SCAN; counted from free XeF2's F bonded to Xe; its own record has a doubt; its sort is unchecked against measurements", "r²SCAN": -2.64, "HSE06": -2.62, "PBEsol": -2.77}], "agreement": {"margin": 0.1, "all methods": {"on_each_member's_sign": {"agree": 5, "disagree": 0}, "on_each_pair's_order": {"agree": 10, "disagree": 0}}, "HSE06 against r²SCAN": {"on_each_member's_sign": {"agree": 5, "disagree": 0}, "on_each_pair's_order": {"agree": 10, "disagree": 0}, "mean_difference": -0.124, "mean_absolute_difference_as_percent_of_the_mean_size": 2.0, "mean_absolute_difference_in_changes_between_members_as_percent_of_their_mean_size": 6.1}, "PBEsol against r²SCAN": {"on_each_member's_sign": {"agree": 5, "disagree": 0}, "on_each_pair's_order": {"agree": 10, "disagree": 0}, "mean_difference": 0.026, "mean_absolute_difference_as_percent_of_the_mean_size": 1.7, "mean_absolute_difference_in_changes_between_members_as_percent_of_their_mean_size": 5.5}}}, {"quantity": "shift from the substrate's own line, of a surface atom that the species has changed, in eV", "methods_and_checks": ["Plane-wave PAW DFT in VASP 6.6.1, as the difference of total energies with and without a core hole, corrected on a surface for the hole's periodic images. Each functional takes the same structure, which r²SCAN+rVV10 in our DFT code relaxed, mostly from a learned potential's proposal. Each element's binding energies are tied to one measured line, so the functionals' agreement on their size shows little, and it's their changes between members that test them. The runs have a frozen core, and on our test molecules r²SCAN's 2p shifts of Al, Si, P and S were on average 6 to 7% larger than all-electron PySCF's, by up to 0.6 eV, and some metals' were off by as large a share or more. A small shift whose initial- and final-state parts nearly cancel can be off by a larger one. A member with unlike atoms of an element gives the sort that its note names. Unless the quantity names an element, that atom can be of another element from one member to the next, as the one that binds comes first. Outside metals each face has its own zero, its vacuum level, so a change of binding energy between faces includes that of their potentials, and spectra wouldn't show it as it stands. Members can differ in their site and coverage, and their own records have the known errors."], "members": [{"member": "F2", "note": "3d5/2 of surface Ge bonded to 3 Ge, and to F of the species", "r²SCAN": 0.53, "HSE06": 0.56, "PBEsol": 0.48}, {"member": "NF3", "note": "3d5/2 of surface Ge bonded to 3 Ge, and to F of the species", "r²SCAN": 0.76, "HSE06": 0.81, "PBEsol": 0.69}, {"member": "SF4", "note": "3d5/2 of surface Ge bonded to 3 Ge, and to F of the species; the mean of 1 at 0.34 and 1 at 0.77 in r²SCAN; its sort is unchecked against measurements", "r²SCAN": 0.55, "HSE06": 0.6, "PBEsol": 0.5}, {"member": "ClF3", "note": "3d5/2 of surface Ge bonded to 3 Ge, and to F of the species", "r²SCAN": 0.68, "HSE06": 0.71, "PBEsol": 0.61}, {"member": "XeF2", "note": "3d5/2 of surface Ge bonded to 3 Ge, and to F of the species; the mean of 1 at 0.28 and 1 at 0.71 in r²SCAN; its own record has a doubt; its sort is unchecked against measurements", "r²SCAN": 0.49, "HSE06": 0.53, "PBEsol": 0.43}], "agreement": {"margin": 0.1, "all methods": {"on_each_member's_sign": {"agree": 5, "disagree": 0}, "on_each_pair's_order": {"agree": 6, "disagree": 0, "too_close_to_tell": 4}}, "HSE06 against r²SCAN": {"on_each_member's_sign": {"agree": 5, "disagree": 0}, "on_each_pair's_order": {"agree": 6, "disagree": 0, "too_close_to_tell": 4}, "mean_difference": 0.04, "mean_absolute_difference_as_percent_of_the_mean_size": 6.6, "mean_absolute_difference_in_changes_between_members_as_percent_of_their_mean_size": 8.7}, "PBEsol against r²SCAN": {"on_each_member's_sign": {"agree": 5, "disagree": 0}, "on_each_pair's_order": {"agree": 6, "disagree": 0, "too_close_to_tell": 4}, "mean_difference": -0.06, "mean_absolute_difference_as_percent_of_the_mean_size": 10.0, "mean_absolute_difference_in_changes_between_members_as_percent_of_their_mean_size": 8.7}}}]}